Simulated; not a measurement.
{"formula": "SrGa2O4", "space_group": "P2_1/c", "property": "electronic permittivity and Born charges", "method": {"name": "HSE06 perturbation theory, with the ions held, on the structure from r²SCAN", "program": "dft", "known_error": "In our tests of HSE06 on 19 crystals without moments, the electronic permittivity was typically 2% from the measured one, and at worst 35% too low."}, "notes": ["Those differ slightly, which adds to the error of any difference between the runs, and can by itself fail a check.", "The indices and the reflectance, at normal incidence, hold well below the gap and above the vibrations, and the polarisability is by Clausius and Mossotti's relation. A single permittivity is a mean over directions, and the single index and the reflectance follow from the mean electronic permittivity. The principal indices are listed lowest first, and the birefringence is their spread.", "Tensors have x along a and y in the plane of a and b, and a Born tensor is that of the atom at its site's listed position, with a row for each direction of the field. An element's sites are numbered in the structure's order.", "The structure's stability wasn't tested in HSE06.", "The remaining notes are on the crystal's structure and ground state.", "The gap in r²SCAN is typically 20 to 30% too narrow, by our tests."], "caution": "Some of these results are doubtful; see the notes after them.", "values": {"electronic_permittivity": 3.08, "refractive_index": 1.75, "principal_refractive_indices": [1.732, 1.762, 1.769], "birefringence": 0.037, "reflectance_below_the_gap": 0.075, "electronic_polarisability_Å3_per_formula_unit": 9.65, "electronic_permittivity_tensor": [[3.0, 0, -0.01], [0, 3.13, 0], [-0.01, 0, 3.1]], "born_charges_e": [{"site": "Sr1", "mean": 2.48, "tensor": [[2.55, 0.13, -0.19], [0.13, 2.4, -0.02], [-0.14, -0.02, 2.5]]}, {"site": "Sr2", "mean": 2.51, "tensor": [[2.59, -0.12, -0.01], [-0.08, 2.54, -0.03], [-0.02, -0.05, 2.4]]}, {"site": "Ga1", "mean": 2.67, "tensor": [[2.55, -0.02, -0.03], [-0.1, 2.65, -0.08], [0.03, 0.26, 2.8]]}, {"site": "Ga2", "mean": 2.7, "tensor": [[2.46, 0.17, 0.37], [0.12, 2.96, -0.14], [-0.03, 0.16, 2.67]]}, {"site": "Ga3", "mean": 2.62, "tensor": [[2.42, -0.13, -0.35], [-0.1, 2.78, 0.01], [0.02, 0.2, 2.67]]}, {"site": "Ga4", "mean": 2.7, "tensor": [[2.55, 0, 0.11], [0.06, 2.82, -0.21], [0.02, 0.21, 2.75]]}, {"site": "O1", "mean": -1.96, "tensor": [[-1.64, 0.23, -0.42], [0.21, -1.83, -0.05], [-0.27, -0.09, -2.4]]}, {"site": "O2", "mean": -1.98, "tensor": [[-1.74, -0.11, -0.17], [-0.12, -2.29, 0.17], [-0.18, 0.18, -1.91]]}, {"site": "O3", "mean": -1.99, "tensor": [[-1.68, -0.15, -0.23], [-0.11, -2.31, 0.23], [-0.18, 0.19, -1.97]]}, {"site": "O4", "mean": -1.97, "tensor": [[-1.8, 0.08, 0.38], [0.1, -2.28, 0.17], [0.39, 0.14, -1.82]]}, {"site": "O5", "mean": -1.96, "tensor": [[-1.6, 0.33, 0.1], [0.29, -2.34, 0.32], [0.05, 0.32, -1.94]]}, {"site": "O6", "mean": -1.96, "tensor": [[-2.59, -0.09, 0.02], [-0.07, -1.76, -0.03], [0.03, -0.06, -1.52]]}, {"site": "O7", "mean": -1.91, "tensor": [[-2.37, 0.04, 0.03], [-0.02, -1.56, 0.06], [0.06, 0.04, -1.82]]}, {"site": "O8", "mean": -1.96, "tensor": [[-1.7, 0.18, 0.38], [0.18, -1.77, 0], [0.22, 0.05, -2.41]]}]}, "structure": {"cell": {"a": 8.119, "b": 10.752, "c": 12.002, "beta": 131.05}, "sites": [["Sr", "4e", 0.2035, 0.1532, 0.1994], ["Sr", "4e", 0.2208, 0.6089, 0.2256], ["Ga", "4e", 0.1683, 0.1144, 0.905], ["Ga", "4e", 0.2585, 0.6142, 0.9296], ["Ga", "4e", 0.3486, 0.1371, 0.5677], ["Ga", "4e", 0.4025, 0.6348, 0.593], ["O", "4e", 0.0829, 0.5353, 0.7498], ["O", "4e", 0.1056, 0.2413, 0.4542], ["O", "4e", 0.1852, 0.7164, 0.4163], ["O", "4e", 0.2449, 0.5197, 0.0524], ["O", "4e", 0.3165, 0.0266, 0.0794], ["O", "4e", 0.3144, 0.1165, 0.8355], ["O", "4e", 0.4524, 0.135, 0.472], ["O", "4e", 0.4637, 0.7176, 0.7516]], "relaxed_in": "r²SCAN", "starting_structure": "a calculated one from the Materials Project"}, "ground_state": {"method": "r²SCAN", "program": "dft", "energy_above_hull_meV_per_atom": 0, "magnetic_order": "none"}, "notes_on_the_results": {"notes": ["The field's k-mesh was a little too coarse. So HSE06's response is corrected by two thirds of the change that r²SCAN shows from that mesh to a converged one, since HSE06's electronic permittivity changed by about that share in our tests. Uncorrected, the mean electronic permittivity is 3.06."]}, "run_times": {"this_property": ["HSE06 single point (56 atoms, 4 k-points): 40 s on 16 vCPUs (AMD EPYC).", "HSE06 DFPT permittivity and Born charges with their ground state (56 atoms, 4 k-points): 25 min on 32 vCPUs (AMD EPYC).", "r²SCAN DFPT permittivity and Born charges with their ground state (56 atoms, 4 k-points): 3.8 min on 16 vCPUs (AMD EPYC).", "r²SCAN DFPT permittivity and Born charges with their ground state (56 atoms, 16 k-points, further k-points of its own for the field's response): 1.8 min on 16 vCPUs (AMD EPYC).", "Together these used 15 vCPU-hours."]}}